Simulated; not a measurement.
{"formula": "LaAgPoS", "space_group": "R-3m", "property": "orbital make-up of the electronic states", "method": {"name": "r²SCAN+rVV10, with Löwdin's projections of the states", "program": "our DFT code", "known_error": "In our tests on 61 crystals, our DFT code and VASP agreed within 0.05 eV on a centre and 1 point on a share nine times in ten, but another choice of orbitals often changes a share by 10 to 60% of itself, and typically moves a centre by 0.1 eV, or by 0.3 for an early metal's d and 0.7 for a metal's p."}, "notes": ["Our DFT code projects the states on free atoms' orbitals, made orthogonal by Löwdin's method, and our own script averages over energy, so counts and shares are approximate.", "A shell's centre is the mean energy of the middle 80% of its filled states, over all its element's atoms, and its marks are the means around their 10% and 90% points. Its count includes its share of the bonds, so a formally empty shell has one too.", "Energies are from the valence-band top, and states are counted down to −12 eV, or −17 for La 5d, Po 6p and S 3p. A shell may have gaps between its marks, so its centre is a mean and needn't be a level. Weight in a distant band can pull a mark far out, and the centre too.", "The shares of the highest filled and the lowest empty state are means over any states that are degenerate with them. Those within 0.3 eV can differ, since a flatter band nearby can outweigh that state.", "The rest of the states lies in shells that aren't named, such as most elements' outer s, or in no orbital, as between the atoms. Most metals' empty p shells aren't projected on, so their neighbours' counts and shares take in part of that weight.", "The d shell of La is wide enough to take in part of the neighbours' states, so its weight in the filled states can be too high.", "The f shell of La is empty in the free atom, so its count is mixed in from other states, and its weight in the filled states depends much on the projection.", "r²SCAN puts the empty f levels of La too low, so their share of the lowest empty states can be too high.", "These states are calculated without spin–orbit coupling, which would split Po 6p.", "The remaining notes are on the crystal's structure and ground state.", "Nearly all the compounds of Po from which the hull is built are copies of like elements' compounds, so a missing competing phase is likelier than usual.", "Without spin–orbit coupling, the gap in r²SCAN+rVV10 of a compound of Pb, Bi or Po can be far wider than the real one, as it is in PbTe and Bi₂Te₃.", "With spin–orbit coupling a gap in r²SCAN+rVV10 is usually too narrow, so it needn't be nearer the real one than the gap without."], "values": {"filled_shells": {"La 5d": {"electrons_per_atom": 1.8, "centre_eV": null, "lower_mark_eV": null, "upper_mark_eV": -1.2}, "La 4f": {"electrons_per_atom": 0.2, "centre_eV": -1.85, "lower_mark_eV": -3.4, "upper_mark_eV": -0.5}, "Ag 4d": {"electrons_per_atom": 9.9, "centre_eV": -3.86, "lower_mark_eV": -4.5, "upper_mark_eV": -2.5}, "Po 6p": {"electrons_per_atom": 4.7, "centre_eV": -2.23, "lower_mark_eV": -4.5, "upper_mark_eV": -0.6}, "S 3p": {"electrons_per_atom": 4.6, "centre_eV": -2.9, "lower_mark_eV": -3.9, "upper_mark_eV": -1.6}}, "shares_within_0.3_eV_of_the_valence_band_top_percent": {"Po 6p": 65, "Ag 4d": 13, "S 3p": 8, "La 5d": 7, "La 4f": 5, "the rest": 3}, "shares_within_0.3_eV_of_the_conduction_band_bottom_percent": {"La 5d": 60, "La 4f": 18, "S 3p": 3, "Po 6p": 2, "the rest": 16}, "shares_of_the_highest_filled_state_percent": {"Po 6p": 70, "Ag 4d": 13, "La 4f": 7, "S 3p": 6, "La 5d": 3, "the rest": 2}, "shares_of_the_lowest_empty_state_percent": {"La 5d": 70, "La 4f": 13, "S 3p": 2, "Po 6p": 1, "the rest": 14}}, "structure": {"cell": {"a": 4.73, "c": 35.89}, "sites": [["La", "6c", 0, 0, 0.1159], ["Ag", "6c", 0, 0, 0.3087], ["Po", "6c", 0, 0, 0.3899], ["S", "6c", 0, 0, 0.1964]], "relaxed_in": "r²SCAN+rVV10", "starting_structure": "a guess, made by putting other elements into another crystal's structure, with its cell estimated from like compounds, by learned potentials and a fit to DFT's volumes"}, "ground_state": {"method": "r²SCAN+rVV10", "program": "our DFT code", "energy_above_hull_meV_per_atom": 56, "magnetic_order": "none"}, "notes_on_the_results": {"notes": ["Part of La 5d lies far down, among the s bands, which pull its lower mark down to −11.0 eV, and can pull its centre too, which comes out at −3.64 eV, so neither is given as a value."]}, "run_times": {"this_property": ["Our DFT code, r²SCAN+rVV10 single point with density of states (8 atoms, 6×6×6 k-mesh, 14×14×14 k-mesh for the density of states): 67 s on 16 vCPUs (Intel Xeon)."]}}